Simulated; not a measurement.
{"formula": "W3Fe", "space_group": "Cmmm", "property": "electric field gradients and quadrupole couplings", "method": {"name": "r²SCAN", "program": "dft", "known_error": "In our tests on 74 crystals, none a known magnet or with a U, 83 quadrupole couplings lay typically 10% from the measured ones, but small ones can be far off, and in four salts with nearly degenerate d orbitals Fe's Mössbauer splittings were mostly 1.6 to 3 times too large."}, "notes": ["The gradients are for atoms at rest. Vzz is the tensor's principal value of largest size. A site's number counts its element's sites in the structure's order.", "Spin–orbit coupling is left out, which can move the gradients at and beside W. In our tests it moved some heavy elements' by next to nothing, and Bi's in Bi₂Se₃ by over half.", "We haven't compared a gradient at W1 and W2 with measurement, so the known error doesn't cover it.", "The gradients are those of the magnetic state, whose order, uneven filling of the orbitals or slight distortion can give a site a gradient or an asymmetry that the structure's symmetry forbids. Where it makes a site's atoms differ, the largest is given.", "The remaining notes are on the crystal's structure and ground state.", "r²SCAN puts the magnetic metals Cr, Fe and Co too low in energy beside many of their compounds, so one that has been made can seem unstable, most of all where that element is among its competing phases.", "r²SCAN can give a metal moments that are too large, or that the real one lacks, and can choose the wrong order."], "caution": "Some of these results are doubtful; see the notes after them.", "structure": {"cell": {"a": 3.154, "b": 4.376, "c": 8.667}, "sites": [["W", "2a", 0, 0, 0], ["W", "4l", 0, 0.5, 0.2606], ["Fe", "2d", 0, 0, 0.5]], "relaxed_in": "r²SCAN", "starting_structure": "a calculated one from the Alexandria database"}, "values": {"sites": {"W1": {"Vzz_1e21_V_per_m2": 0.56, "asymmetry": 0.61}, "W2": {"Vzz_1e21_V_per_m2": 5.89, "asymmetry": 0.09}, "Fe": {"Vzz_1e21_V_per_m2": -2.76, "asymmetry": 0.26, "Vzz_axis": "along c"}}}, "ground_state": {"method": "r²SCAN", "program": "dft", "energy_above_hull_meV_per_atom": 110, "magnetic_order": "antiferromagnetic"}, "notes_on_the_results": {"notes": ["By Löwdin's projections, Fe's d orbitals hold 6.67 electrons, and dxy + dx²−y² − (dxz + dyz)/2 − dz² is −0.01, with z along the axis of Vzz. These counts move charge from anions to cations, so they compare only between sites with like neighbours, and to about 0.03 electron. A positive imbalance makes Vzz more positive, but uneven p orbitals, which aren't counted, often outweigh it.", "At W1 and W2, a coarser mesh of k-points may change the gradient by up to a quarter, or by 0.04 × 10²¹ V/m² where it is small."]}, "run_times": {"this_property": ["r²SCAN single point with electric field gradients, 2 runs (8 atoms, spin-polarised): 20 s (1,728 k-points) and 87 s (3,600 k-points) on 16 vCPUs.", "r²SCAN single point (8 atoms, 1,764 k-points, spin-polarised): 30 s on 16 vCPUs (AMD EPYC).", "Together these used 37 vCPU-minutes."]}}